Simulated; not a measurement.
{"formula": "Lu3CuO6", "space_group": "P-1", "property": "surface energy and band edges", "of": {"face": "(0 0 1)", "terminations": ["half a plane of O, with Cu at 0.70 Å beneath it as cut", "half a plane of O, with O at 0.64 Å and Lu at 0.83 Å beneath it as cut"]}, "method": {"name": "r²SCAN on a slab, with HSE06 for the band edges that are marked so", "program": "dft", "known_error": "We haven't tested such a face's values against measurement."}, "notes": ["The surface stress is rough: in our test on one face of a metal, it went from 0.8 to 1.9 N/m with the mesh and the thickness.", "The cut leaves half of one plane on each side, and a face that ends in a whole plane can have very different values.", "The cut breaks 13.6 Lu–O (2.27 to 2.41 Å) and 8.2 Cu–O (1.83 to 1.87 Å) bonds per nm², for the two new faces together.", "The slab's two sides differ, so its energy and stress are their means, and any pair of numbers is in the order of the terminations.", "The slab is bare and stoichiometric. A learned potential (PET-OMat) chose its cut and starting positions, from which r²SCAN relaxed it, with its middle held. A reconstruction may have been missed.", "The remaining notes are on the crystal's structure and ground state.", "In our tests on oxides and fluorides of Cu or Ag that is beyond divalent, the gap in r²SCAN was typically 45 to 65% narrower than HSE06's, which may itself be too wide."], "caution": "Some of these results are doubtful; see the notes after them.", "values": {"mean_surface_energy_J_per_m2": 1.52, "ionisation_energy_eV": null, "electron_affinity_eV": null, "mean_tensile_surface_stress_averaged_over_directions_N_per_m": -1.0, "outer_atoms_move_out_from_slab_middle_A": [{"O": -0.2}, {"O": -0.52}]}, "structure": {"cell": {"a": 3.459, "b": 5.314, "c": 6.786, "alpha": 90.28, "beta": 102.15, "gamma": 91.86}, "sites": [["Lu", "1a", 0, 0, 0], ["Lu", "2i", 0.3912, 0.4658, 0.7314], ["Cu", "1b", 0, 0, 0.5], ["O", "2i", 0.1253, 0.8111, 0.2967], ["O", "2i", 0.155, 0.3019, 0.3939], ["O", "2i", 0.4742, 0.7417, 0.9729]], "relaxed_in": "r²SCAN", "starting_structure": "a calculated one, made by putting other elements into a structure from the Materials Project or the Crystallography Open Database and relaxing it with the learned potential PET-OMat", "slab": {"atoms": 60, "thickness_A": 19.9, "surface_cell": {"a": 6.25, "b": 6.43, "gamma": 66.1}}}, "ground_state": {"method": "r²SCAN", "program": "dft", "energy_above_hull_meV_per_atom": 25, "magnetic_order": "none"}, "notes_on_the_results": {"notes": ["Once relaxed, the slab seems to have an electric field inside, which tilts its levels from one face to the other. So its levels are unreliable, and aren't given as values.", "Relaxing forms new Cu–O bonds of 1.80 Å in place of severed ones.", "It moves Cu atoms by up to 1.2 Å, so the values are of a face that has rearranged, and may no longer end as it was cut.", "The slab has no gap, because its faces have states of their own or charge passes between them. Moments or a larger reconstruction could open a gap and lower the energy."]}, "run_times": {"this_property": ["The learned potential PET-OMat, first guess at the structure, which DFT may not use (10 atoms): 9 s on 4 vCPUs (Intel Xeon).", "The learned potential PET-OMat, screening and relaxations of candidate slabs, 3 runs (at most 128 atoms): from 55 s (1 face) to 7.1 min (15 faces) on 16 vCPUs (AMD EPYC), summing to 9.3 min.", "r²SCAN relaxation in a fixed cell, 7 runs (cell with vacuum): from 42 s (40 atoms, 16 k-points, 6 steps) to 4.2 min (60 atoms, 36 k-points, 5 steps) on 16 vCPUs (AMD EPYC), summing to 12 min.", "r²SCAN single point, 15 runs: from 10 s (10 atoms, 351 k-points) to 8.2 min (60 atoms, 81 k-points, cell with vacuum) on 16 vCPUs (AMD EPYC), summing to 25 min.", "r²SCAN single point with band energies, 2 runs (60 atoms, cell with vacuum): 99 s (25 k-points, bands at 20 k-points) and 1.9 min (27 k-points, bands at 29 k-points) on 16 vCPUs (AMD EPYC).", "r²SCAN single point with band energies, 2 runs (10 atoms, bands at 1 k-point): 22 s (128 k-points) and 28 s (162 k-points) on 4 vCPUs (AMD EPYC).", "HSE06 single point with band energies (10 atoms, 128 k-points, bands at 3 k-points): 41 s on 16 vCPUs (AMD EPYC).", "HSE06 single point, 3 runs (40 atoms, cell with vacuum): from 36 min (9 k-points) to 2.0 h (16 k-points) on 16 vCPUs (AMD EPYC), summing to 3.3 h.", "Together these used 66 vCPU-hours.", "These runs were for 3 cuts of its faces together."]}}